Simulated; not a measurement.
{"formula": "CaTiGeO5", "space_group": "C2/c", "property": "Bader charges", "method": {"name": "r²SCAN, with Bader's analysis of the density", "program": "our DFT code", "known_error": "In our tests on over 100 crystals, our DFT code's and VASP's mean charges of an element differed by 0.01 e in the median, and by about 0.3 e at most, in perchlorates, where our DFT code's match a calculation with all the electrons."}, "notes": ["Sites are numbered by element in the order of the structure's list, and are given only where an element's atoms differ by 0.05 e or more.", "A Bader charge is not an oxidation state: in a salt it's usually smaller, and in an alloy it also counts how the atoms share the space.", "Our own script averages the atoms' charges, and gives any maximum of the density on a bond between two like atoms of a non-metal or metalloid to those atoms.", "The remaining notes are on the crystal's structure and ground state.", "In a wide-gap oxide of Ti, V, Nb, Ta, Mo or W, the gap in r²SCAN is typically 0 to 15% below the measured edge of absorption, by our tests."], "structure": {"cell": {"a": 6.668, "b": 8.882, "c": 7.132, "beta": 113.66}, "sites": [["Ca", "4e", 0, 0.3257, 0.25], ["Ti", "4a", 0, 0, 0], ["Ge", "4e", 0, 0.6815, 0.25], ["O", "4e", 0, 0.067, 0.25], ["O", "8f", 0.1056, 0.2087, 0.6066], ["O", "8f", 0.1901, 0.4423, 0.9212]], "relaxed_in": "r²SCAN", "starting_structure": "a calculated one from the Materials Project"}, "values": {"mean_charges_e": {"Ca": 1.65, "Ti": 2.39, "Ge": 2.46, "O": -1.3}, "charges_of_unlike_sites_e": {"O1": -1.21, "O2": -1.33, "O3": -1.32}, "mean_basin_volumes_Å3": {"Ca": 12.1, "Ti": 6.8, "Ge": 7.7, "O": 14.0}}, "ground_state": {"method": "r²SCAN", "program": "our DFT code", "energy_above_hull_meV_per_atom": 0, "magnetic_order": "none"}, "run_times": {"this_property": ["Our DFT code, r²SCAN single point with Bader charges (16 atoms, 245 k-points): 5 s on 16 vCPUs (AMD EPYC)."]}}